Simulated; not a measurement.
{"formula": "MgUF5", "space_group": "C2/c", "property": "refractive index and optical absorption", "method": {"name": "r²SCAN+U by independent particles, moved to HSE06's gap, without excitons, local fields, phonons or spin–orbit coupling", "program": "dft", "known_error": "We have no test on magnets, and in our tests on 54 other crystals with direct gaps over 1.2 eV, it missed the refractive index measured below the gap by 3% on average."}, "notes": ["In a magnet one shift for all transitions is crude, and those within an ion's own shell, which colour many such crystals, are missing. With uranium, spin–orbit coupling could lower the edge by anything from almost nothing to about 1.2 eV, and no value from this spectrum is corrected for that. If p, d or f levels of uranium form a band edge, spin–orbit coupling mixes them, which can brighten a weak or forbidden transition, though not one that parity forbids, and can shrink the spread between polarisations. r²SCAN+U misplaces the f levels of uranium, so the transitions from or to them are unreliable.", "Spin–orbit coupling, which is left out, splits a partly filled f shell, and may change the gap and this spectrum markedly.", "The onsets share the error of HSE06's gap. We have no test on such magnets, and in our tests on four magnetic dioxides of actinides HSE06 missed the measured gap by 0.3 eV on average.", "The remaining notes are on the crystal's structure and ground state.", "The ground state's moments on uranium are the spins alone, without the orbital moments that spin–orbit coupling brings. The real moments on uranium, and their order, may be quite different, or they may vanish.", "In our tests on UO₂, CeO₂ and CeF₃, the gap in r²SCAN+U was about 1 to 3 eV too narrow (against the measured gaps in Chen and Kaltsoyannis, J. Phys. Chem. C 126, 11426, 2022; Lukens et al., Chemical Science, 2023; and Itoh et al., Journal of Luminescence, 2009).", "With spin–orbit coupling a gap in r²SCAN+U is usually too narrow, so it needn't be nearer the real one than the gap without.", "r²SCAN+U can choose the wrong magnetic order, or give one to a crystal that really has none."], "caution": "The crystal's structure or ground state is in some doubt; see the notes after the results.", "structure": {"cell": {"a": 9.244, "b": 6.667, "c": 7.905, "beta": 115.04}, "sites": [["Mg", "4a", 0, 0, 0], ["U", "4e", 0, 0.4472, 0.25], ["F", "4e", 0, 0.0793, 0.25], ["F", "8f", -0.0004, 0.2976, 0.9663], ["F", "8f", 0.2317, 0.0018, 0.6152]], "relaxed_in": "r²SCAN+U (U = 1 eV on uranium)", "starting_structure": "a calculated one from the Alexandria database"}, "values": {"refractive_index_at_long_wavelengths": 1.51, "electronic_permittivity": 2.29, "refractive_index_at_589_nm": 1.54, "refractive_index_at_589_nm_by_polarisation": {"at 7° from c": 1.53, "along b": 1.53, "nearly perpendicular to the bc plane": 1.54}, "birefringence_at_long_wavelengths": 0.01, "birefringence_at_589_nm": 0.011, "abbe_number": null, "onset_of_direct_absorption_at_1_per_μm_eV": 3.2, "onset_above_band_gap_eV": 0.65, "onset_of_direct_absorption_at_10_per_μm_eV": 4.27, "direct_absorption_at_589_nm_per_μm": 0, "efficiency_of_an_ideal_solar_cell_0.5_μm_thick_by_direct_absorption_percent": 2.2}, "ground_state": {"method": "r²SCAN+U", "program": "dft", "energy_above_hull_meV_per_atom": 108, "magnetic_order": "ferromagnetic", "kind_of_order_is_decided_in_this_method": false}, "notes_on_the_results": {"notes": ["Every transition is moved up by 0.80 eV, which makes the least direct gap 2.57 eV, as in HSE06. The band gap in HSE06 is 2.55 eV, and without phonons nothing is absorbed between the two.", "The transition across r²SCAN+U's least direct gap, at Γ, is forbidden or nearly so: its Kane energy 2|p|²/m is under 0.01 eV. No transition at that point up to 3.0 eV higher has a mean Kane energy of 1 eV.", "Direct absorption that is under 1 per μm, but can still matter in a thick piece, begins at the least direct gap of 2.57 eV.", "Some polarisation reaches 1 per μm at 3.18 eV, and at 3.53 eV all of them do, a spread of 0.35 eV. The first polarisation lies along c and the last perpendicular to the bc plane, 90° apart. In between, the strongest absorption falls back to 1.4 per μm, at 3.30 eV.", "Up to 10 eV, the mean ε₂, smoothed by 0.1 eV, has peaks of 0.83 at 4.6 eV and 0.27 at 7.5 eV.", "The mean index rises by 0.0205 from 656 to 486 nm, for an Abbe number of 26.1, which doesn't count, since the crystal absorbs at or near those wavelengths.", "Sunlight (AM1.5G) offers 5.6 mA/cm² above the band gap of 2.55 eV, of which a film 500 nm thick on a mirror, with no reflection at its front, absorbs 1.1. With only the radiative loss of a perfect absorber with that gap, a film's efficiency would be 2.2%.", "The remaining notes are on the crystal's structure and ground state.", "The magnetic order is undecided, since the lowest states are too close to rank with confidence.", "The gap depends on the order: in r²SCAN+U and on the same k-points, another state, with opposed spins and no net moment, has a gap that is 0.08 eV wider."]}, "run_times": {"this_property": ["HSE06 single point with band energies, 2 runs (14 atoms, 45 k-points, bands at 5 k-points, spin-polarised): 5.2 to 11 min each on 16 vCPUs (Intel Xeon).", "PBEsol+U single point, 3 runs (14 atoms, 15 k-points, spin-polarised): 10 to 74 s each on 4 vCPUs (Intel Xeon), summing to 2.4 min.", "PBEsol+U search for the lowest filling of the orbitals (14 atoms, 15 k-points, spin-polarised, light settings): 63 s on 4 vCPUs (Intel Xeon).", "r²SCAN+U single point with independent-particle optics, 2 runs (14 atoms, 192 k-points, spin-polarised): 85 s (1 k-point for the optics, 46 empty bands) and 8.6 min (70 empty bands, k·p interpolation between the k-points) on 16 vCPUs (Intel Xeon).", "Together these used 7.3 vCPU-hours."]}}